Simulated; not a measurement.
{"material": "amorphous SiO₂/largely crystalline HfO₂ with an oxide layer of 75% Yb and 25% Sr", "family": "dipole layers between amorphous silica and largely crystalline hafnia", "design": {"dopant": "Yb", "codopant": "Sr", "share": 25}, "added_cations_1e14_per_cm2": {"Sr": 1.81, "Yb": 5.44}, "method": "Learned potentials made this structure. NEP89 quenched the two films, and PET-MAD relaxed them, and then, with every mass set to 25 u, melted the middle of the stack at 5000 K, held it at 3200 K for 4.5 ps, cooled it to 1400 K in 9 ps and then to 100 K, and relaxed it. r²SCAN in VASP at 420 eV (PAW, Γ point, dipole correction) then relaxed it for up to 12 steps, towards 0.12 eV/Å. Atoms tagged 0 stayed where the potentials put them, and those tagged 2 moved as one body. A threshold shift is the vacuum step of a blank, which is the same stack with a layer of HfO₂, less this stack's. The learned potential is poor for open 4f shells, so it melted Lu in place of Yb, and only the DFT relaxation tells the two apart. There Yb is trivalent, with its 4f electrons held in the core, so their levels are left out of the gap. Our DFT code has no PAW file of Eu, Gd or Yb with 4f in the core, so VASP calculated these cells. The undoped ones are our DFT code's.", "check_against_measurements": "This method missed its check: for six elements, differences between mean shifts were 0.32 V off, where 0.25 was allowed and predicting no change gives 0.44. That supports a large change's direction, and not its size. The other quantities are unchecked. Measured with Sr alone, in other stacks: the most negative of five caps of unknown dose (Kirsch et al., Applied Physics Letters, 2008), whose shifts were 0.25 to 0.6 V in size (Sivasubramani et al., VLSI Symposium 2007). No measured shift was compared for Yb.", "limits": "There is no silicon channel, gate metal or fixed charge, and the layer was put at the interface by hand. The potentials have no explicit long-range electrostatics. PET-MAD's energies favour large dipoles more than r²SCAN's do, so it probably exaggerates differences between layers. The slab's free faces can set its gap. The melt's height is fixed by an assumed volume for each oxide, which the added thickness mostly repeats.", "note": "This is one small glass. Its step scatters from glass to glass by 0.6 to 1.2 V, depending on the layer, so only the mean of many is a prediction. A state's shares are of its weight inside VASP's PAW spheres, and another division would give other shares.", "zero_of_the_shifts": "The blank only adds HfO₂ to HfO₂, which should shift nothing, yet its vacuum step lies 0.26 ± 0.05 V from that of the stack with no layer, for an unknown cause. So the zero of these shifts is unsure by about that much, and those from the blank were mostly more negative than the measured ones.", "threshold_shift_of_all_cells_V": {"mean": -0.468, "standard_error": 0.078, "cells": 127, "mean_from_the_stack_with_no_layer": -0.205}, "r2SCAN": {"vacuum_step_hafnia_less_silica_eV": -1.441, "slab_gap_eV": 3.958, "highest_filled_state_shares": {"O": 0.9, "Si": 0.0, "Hf": 0.06, "Yb": 0.04, "Sr": 0.0}, "lowest_empty_state_shares": {"O": 0.16, "Si": 0.0, "Hf": 0.82, "Yb": 0.01, "Sr": 0.0}, "threshold_shift_V": 0.075, "largest_force_left_eV_per_angstrom": 0.265, "dopants": {"Sr": {"effective_coordination_number": 6.85, "oxygen_bond_angstrom": 2.691, "share_of_its_oxygens_on_Si": 0.38, "share_of_its_oxygens_on_Hf": 0.69}, "Yb": {"effective_coordination_number": 4.63, "oxygen_bond_angstrom": 2.187, "share_of_its_oxygens_on_Si": 0.43, "share_of_its_oxygens_on_Hf": 0.57}}, "Si_O_Si_bridges": 42, "oxygens_on_one_Si": 12, "O_O_bonds": 0}, "structure_from_the_learned_potentials": {"cell_angstrom": [10.5, 10.5, 29.0], "elements": "O O O O O Si Si O Si Si Si Si O O O O O O Si O O O Si O Si Si O Si Si O O O O O O Si O O O O Si O O O O Si Si Si O O O Si Si Si O O O O O O O Si O O O Si O O Si Si O O Hf O O O Hf Hf O O O O Hf O O Hf O O Hf O Hf O O O Hf O O O O O Hf Hf O O O O O O O Hf O O O O O O O Hf Hf Hf Hf O O O O O Hf O O Hf Hf O O Hf Hf O O Hf Hf O Hf Hf O O O O Yb O Yb O Yb Sr O Sr Yb O O O O Yb O O Yb", "tags": "0001110111010010110000111011001110100011000101001010110000100111100011111221121121211121112222111222211222222112111211222111222222121121121112211111111111111111111", "positions_angstrom": [[0.65, 7.372, 8.514], [7.923, 1.244, 8.743], [8.606, 9.774, 5.73], [10.469, 4.138, 12.169], [3.504, 9.873, 12.662], [8.202, 6.449, 9.749], [7.054, 9.508, 6.172], [7.203, 7.866, 12.964], [8.053, 2.816, 9.109], [6.228, 7.257, 11.876], [3.577, 5.791, 7.105], [2.134, 0.271, 12.762], [9.646, 9.429, 8.038], [1.666, 3.479, 5.178], [8.91, 7.875, 10.0], [0.365, 2.667, 7.276], [3.022, 9.3, 10.165], [3.501, 5.14, 11.038], [6.63, 6.561, 6.908], [2.725, 1.775, 6.799], [2.504, 6.864, 6.506], [7.392, 6.573, 8.352], [1.724, 10.297, 10.064], [1.805, 0.853, 11.284], [10.297, 4.124, 10.574], [6.426, 0.661, 8.48], [5.528, 0.908, 9.833], [10.155, 3.791, 15.889], [10.016, 9.482, 6.469], [9.395, 3.806, 5.405], [9.383, 2.888, 10.028], [9.387, 5.37, 9.952], [5.062, 2.546, 11.963], [0.58, 0.2, 6.286], [7.18, 6.906, 15.428], [1.262, 1.297, 7.289], [8.175, 3.65, 7.718], [7.003, 2.709, 5.479], [6.664, 3.251, 9.886], [7.06, 6.273, 10.897], [0.353, 3.848, 6.129], [1.536, 0.612, 8.718], [5.041, 6.431, 7.196], [3.94, 3.119, 9.591], [3.737, 4.37, 6.359], [0.404, 9.247, 14.626], [5.783, 1.675, 5.788], [3.136, 2.977, 5.794], [0.568, 4.955, 15.189], [4.432, 2.27, 5.061], [0.871, 9.835, 13.191], [7.929, 3.869, 6.132], [2.9, 4.378, 9.755], [3.708, 8.727, 11.519], [6.676, 9.743, 7.745], [6.801, 7.912, 6.003], [5.627, 1.62, 7.422], [6.175, 0.134, 5.346], [5.981, 0.818, 14.759], [0.434, 5.36, 6.746], [0.163, 8.031, 6.053], [10.171, 8.475, 9.215], [5.261, 8.363, 11.203], [4.925, 2.582, 17.202], [1.236, 7.914, 15.105], [0.928, 6.899, 6.959], [2.892, 5.455, 8.536], [7.207, 5.324, 6.021], [5.27, 2.476, 10.373], [3.676, 5.9, 12.429], [1.325, 4.007, 9.959], [7.983, 4.519, 18.367], [1.476, 0.204, 19.694], [1.534, 0.196, 21.926], [10.279, 8.301, 23.936], [5.589, 3.973, 19.737], [6.09, 7.414, 17.08], [3.282, 1.612, 22.41], [1.674, 9.271, 18.246], [10.367, 7.096, 20.204], [6.783, 0.243, 23.881], [2.968, 9.211, 20.261], [10.28, 6.861, 22.413], [5.404, 5.568, 17.655], [7.174, 2.153, 20.316], [0.884, 3.284, 19.172], [5.03, 7.976, 22.122], [2.809, 3.938, 18.87], [2.531, 8.684, 16.51], [5.918, 4.052, 14.863], [5.031, 9.449, 23.511], [8.542, 5.447, 21.927], [3.281, 0.243, 23.882], [8.528, 7.973, 22.125], [2.025, 1.475, 16.082], [4.957, 0.522, 18.792], [3.017, 1.537, 20.298], [6.777, 8.302, 23.939], [5.031, 2.727, 22.119], [6.782, 5.492, 23.882], [5.031, 4.198, 23.51], [1.736, 7.583, 19.509], [5.156, 7.914, 18.9], [10.284, 5.492, 23.886], [3.281, 5.494, 23.884], [3.282, 8.303, 23.937], [8.542, 0.196, 21.927], [1.533, 5.446, 21.927], [10.283, 0.241, 23.884], [7.964, 4.148, 20.214], [9.936, 4.115, 20.149], [8.532, 2.724, 22.124], [3.269, 6.547, 20.281], [4.197, 7.659, 16.201], [1.566, 1.547, 18.059], [1.53, 7.974, 22.126], [2.995, 3.061, 15.424], [5.641, 0.634, 16.76], [3.28, 6.863, 22.412], [6.779, 6.863, 22.413], [1.532, 9.448, 23.512], [8.603, 4.222, 15.532], [8.06, 7.544, 17.973], [10.472, 1.582, 20.145], [5.036, 0.2, 21.926], [10.283, 3.052, 23.934], [8.532, 9.447, 23.512], [6.78, 3.053, 23.935], [1.534, 2.724, 22.122], [1.534, 4.198, 23.511], [8.568, 8.113, 19.749], [3.284, 3.052, 23.936], [9.866, 9.627, 19.461], [5.091, 5.903, 19.669], [6.78, 1.614, 22.411], [1.814, 6.884, 17.656], [6.946, 6.466, 20.338], [8.535, 4.198, 23.511], [4.988, 9.547, 20.049], [7.092, 9.53, 19.954], [4.31, 2.619, 19.107], [10.283, 1.611, 22.41], [5.032, 5.448, 21.925], [3.549, 0.069, 16.325], [6.48, 9.335, 16.534], [0.459, 9.336, 10.307], [7.222, 5.374, 14.08], [5.312, 6.141, 12.723], [7.292, 9.21, 14.592], [9.335, 9.011, 14.819], [6.858, 3.622, 16.915], [3.226, 5.245, 16.346], [7.408, 1.481, 17.418], [9.867, 6.762, 16.51], [1.41, 3.668, 13.677], [3.061, 5.041, 13.609], [0.031, 3.825, 17.468], [2.415, 1.518, 13.719], [3.061, 7.389, 12.177], [8.331, 0.746, 19.313], [0.25, 2.421, 15.238], [1.036, 10.242, 15.741], [4.731, 2.44, 14.031]]}, "structure_after_r2SCAN": {"cell_angstrom": [10.5, 10.5, 29.0], "elements": "O O O O O Si Si O Si Si Si Si O O O O O O Si O O O Si O Si Si O Si Si O O O O O O Si O O O O Si O O O O Si Si Si O O O Si Si Si O O O O O O O Si O O O Si O O Si Si O O Hf O O O Hf Hf O O O O Hf O O Hf O O Hf O Hf O O O Hf O O O O O Hf Hf O O O O O O O Hf O O O O O O O Hf Hf Hf Hf O O O O O Hf O O Hf Hf O O Hf Hf O O Hf Hf O Hf Hf O O O O Yb O Yb O Yb Sr O Sr Yb O O O O Yb O O Yb", "tags": "0001110111010010110000111011001110100011000101001010110000100111100011111221121121211121112222111222211222222112111211222111222222121121121112211111111111111111111", "positions_angstrom": [[0.65, 7.372, 8.514], [7.923, 1.244, 8.743], [8.606, 9.774, 5.73], [10.496, 4.2, 12.157], [3.483, 10.023, 12.729], [8.191, 6.494, 9.755], [7.054, 9.508, 6.172], [7.177, 7.865, 13.074], [8.05, 2.822, 9.115], [6.216, 7.352, 11.904], [3.577, 5.791, 7.105], [2.131, 0.462, 12.827], [9.646, 9.429, 8.038], [1.666, 3.479, 5.178], [8.924, 7.905, 10.002], [0.365, 2.667, 7.276], [3.04, 9.41, 10.224], [3.402, 5.23, 11.049], [6.63, 6.561, 6.908], [2.725, 1.775, 6.799], [2.504, 6.864, 6.506], [7.392, 6.573, 8.352], [1.714, 10.364, 10.106], [1.761, 0.935, 11.316], [10.287, 4.151, 10.57], [6.426, 0.661, 8.48], [5.535, 0.944, 9.842], [10.069, 4.077, 15.97], [10.016, 9.482, 6.469], [9.395, 3.806, 5.405], [9.37, 2.908, 10.047], [9.342, 5.387, 9.982], [5.06, 2.636, 11.99], [0.58, 0.2, 6.286], [7.096, 7.294, 15.607], [1.262, 1.297, 7.289], [8.175, 3.65, 7.718], [7.003, 2.709, 5.479], [6.665, 3.274, 9.888], [7.031, 6.409, 10.89], [0.353, 3.848, 6.129], [1.536, 0.612, 8.718], [5.041, 6.431, 7.196], [3.932, 3.163, 9.636], [3.737, 4.37, 6.359], [0.33, 9.501, 14.763], [5.783, 1.675, 5.788], [3.136, 2.977, 5.794], [0.47, 5.216, 15.219], [4.432, 2.27, 5.061], [0.895, 10.027, 13.335], [7.929, 3.869, 6.132], [2.872, 4.404, 9.772], [3.705, 8.866, 11.596], [6.676, 9.743, 7.745], [6.801, 7.912, 6.003], [5.627, 1.62, 7.422], [6.175, 0.134, 5.346], [5.748, 1.329, 14.909], [0.434, 5.36, 6.746], [0.163, 8.031, 6.053], [10.194, 8.494, 9.225], [5.274, 8.519, 11.3], [4.788, 2.976, 17.344], [1.09, 8.168, 15.344], [0.928, 6.899, 6.959], [2.892, 5.455, 8.536], [7.207, 5.324, 6.021], [5.269, 2.512, 10.4], [3.645, 5.996, 12.424], [1.293, 4.028, 9.914], [7.952, 4.935, 18.473], [1.407, 0.593, 19.833], [1.484, 0.616, 22.044], [10.228, 8.722, 24.055], [5.515, 4.379, 19.812], [5.98, 7.855, 17.24], [3.231, 2.033, 22.528], [1.578, 9.624, 18.428], [10.291, 7.535, 20.332], [6.732, 0.663, 23.999], [2.915, 9.622, 20.407], [10.229, 7.282, 22.531], [5.371, 5.982, 17.783], [7.126, 2.599, 20.443], [0.816, 3.65, 19.27], [4.979, 8.396, 22.241], [2.722, 4.302, 18.973], [2.415, 8.987, 16.691], [5.803, 4.444, 15.023], [4.98, 9.869, 23.63], [8.491, 5.868, 22.045], [3.23, 0.664, 24.001], [8.477, 8.394, 22.243], [1.929, 1.746, 16.234], [4.882, 0.918, 18.933], [2.939, 1.944, 20.432], [6.726, 8.722, 24.057], [4.98, 3.148, 22.238], [6.732, 5.912, 24.0], [4.98, 4.619, 23.628], [1.688, 7.971, 19.687], [5.094, 8.319, 19.048], [10.233, 5.913, 24.005], [3.23, 5.914, 24.002], [3.231, 8.724, 24.055], [8.491, 0.616, 22.045], [1.482, 5.866, 22.046], [10.232, 0.662, 24.002], [7.933, 4.589, 20.323], [9.899, 4.548, 20.236], [8.481, 3.145, 22.242], [3.24, 6.964, 20.43], [4.101, 8.014, 16.326], [1.477, 1.895, 18.196], [1.48, 8.394, 22.244], [2.857, 3.316, 15.531], [5.504, 1.024, 16.837], [3.229, 7.284, 22.53], [6.728, 7.283, 22.531], [1.481, 9.869, 23.63], [8.507, 4.534, 15.67], [7.963, 7.996, 18.124], [10.418, 1.995, 20.29], [4.985, 0.62, 22.044], [10.232, 3.472, 24.052], [8.481, 9.868, 23.63], [6.729, 3.473, 24.054], [1.483, 3.145, 22.241], [1.483, 4.618, 23.63], [8.495, 8.553, 19.892], [3.233, 3.472, 24.054], [9.753, 10.071, 19.577], [5.046, 6.308, 19.804], [6.73, 2.035, 22.529], [1.785, 7.222, 17.861], [6.897, 6.861, 20.465], [8.484, 4.618, 23.629], [4.918, 9.96, 20.192], [7.014, 9.954, 20.1], [4.236, 3.002, 19.242], [10.232, 2.031, 22.528], [4.982, 5.869, 22.044], [3.436, 0.376, 16.531], [6.359, 9.73, 16.557], [0.476, 9.358, 10.322], [7.152, 5.735, 14.264], [5.278, 6.228, 12.701], [7.223, 9.346, 14.658], [9.241, 9.35, 14.837], [6.711, 4.025, 17.083], [3.196, 5.519, 16.472], [7.253, 1.89, 17.57], [9.796, 6.906, 16.871], [1.321, 3.858, 13.77], [3.089, 5.095, 13.618], [-0.026, 4.189, 17.55], [2.392, 1.757, 13.738], [3.062, 7.506, 12.222], [8.228, 1.16, 19.431], [0.142, 2.677, 15.365], [0.952, 10.521, 15.872], [4.601, 2.884, 14.063]]}, "run_times": ["melt and quench of 2 cells with the learned potential PET-MAD, 64 runs (163 atoms): 2,283 to 5,986 s each on 4 vCPUs (AMD EPYC, Intel Xeon).", "r²SCAN relaxation in VASP, 127 runs (163 atoms): 1,312 to 5,011 s each on 16 vCPUs (AMD EPYC, Intel Xeon).", "HSE06 single point in VASP, 4 runs (163 atoms): 970 to 1,998 s each on 16 vCPUs (AMD EPYC)."]}